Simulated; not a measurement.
{"formula": "K3SrPu2O9", "space_group": "Cm", "property": "relaxed structure and formation energy", "method": {"name": "r²SCAN+U (U = 1 eV on Pu)", "program": "dft", "known_error": "On 18 oxides and halides of Np and Pu in our tests, each left out of the fit of its elements' energies, it missed measured formation enthalpies by 0.04 eV per atom on average, but, partly against estimated enthalpies, it put some halides 0.05 to 0.27 too low."}, "notes": ["A learned potential took the relaxation's first steps, and DFT finished it. No distortion of lower symmetry was looked for, except any that an order of spins or orbitals brings, so the crystal may be unstable against one.", "The values with spin–orbit coupling rest on a further run, with no atom moved and the spins started along c. All the others leave it out.", "The hull is built from a list of measured and predicted phases of these elements, in the same method. Most of those were relaxed by a learned potential and then loosely by DFT, which in a few left the potential's cell as it was.", "The energies of the metals with a U, and of O₂, F₂ and Cl₂, each have a shift that is fitted to measured formation enthalpies.", "The density takes Pu's mass number as 244.", "A label such as K1 counts that element's sites, in the structure's order.", "The formation energy is relative to bcc K, fcc Sr (ferromagnetic in r²SCAN, unlike the real metal; the moments lower that metal by about 8 meV per Sr atom), Pu's fitted energy and O₂'s fitted energy.", "Our list of phases has no other structure of this formula, so none was compared.", "The moments on plutonium are the spins alone, without the orbital moment, which opposes the spin and is usually as large or larger. The real moments on plutonium, and their order, may be quite different, or they may vanish.", "Plutonium has no stable isotope, so this crystal is radioactive.", "The formation energy isn't corrected for spin–orbit coupling.", "In our tests on NpO₂ and PuO₂, the gap in r²SCAN+U was 0.9 to 1.4 eV too narrow (against the measured gaps in McCleskey et al., J. Appl. Phys. 113, 013515, 2013).", "With spin–orbit coupling a gap in r²SCAN+U is usually too narrow, so it needn't be nearer the real one than the gap without.", "r²SCAN+U can choose the wrong magnetic order, or give one to a crystal that really has none.", "With a U, an order of the f orbitals can distort a crystal far more than it really does."], "caution": "Some of these results are doubtful; see the notes after them.", "structure": {"cell": {"a": 10.649, "b": 6.08, "c": 7.534, "beta": 90.41}, "sites": [["K", "2a", 0, 0, 0], ["K", "2a", 0.3329, 0, 0.3338], ["K", "2a", 0.6664, 0, 0.6549], ["Sr", "2a", 0.0013, 0, 0.4957], ["Pu", "2a", 0.3334, 0, 0.839], ["Pu", "2a", 0.6693, 0, 0.1545], ["O", "2a", 0.1998, 0, 0.6689], ["O", "2a", 0.4707, 0, 0.0152], ["O", "2a", 0.8326, 0, 0.284], ["O", "4b", 0.1019, 0.2751, 0.3122], ["O", "4b", 0.2359, 0.2511, 0.9793], ["O", "4b", 0.4207, 0.2274, 0.7025]], "relaxed_in": "r²SCAN+U (U = 1 eV on Pu)", "before_relaxation": {"source": "a calculated one from the Alexandria database", "space_group": "P-3m1", "cell": {"a": 6.169, "c": 7.632}, "sites": [["K", "1a", 0, 0, 0], ["K", "2d", "1/3", "2/3", 0.3371], ["Sr", "1b", 0, 0, 0.5], ["Pu", "2d", "1/3", "2/3", 0.8438], ["O", "3e", 0.5, 0, 0], ["O", "6i", 0.1828, 0.8172, 0.6944]]}}, "values": {"formation_energy_eV_per_atom": -2.487, "energy_above_hull_meV_per_atom": 55, "band_gap_eV": 1.15, "gap_is_direct": false, "least_direct_gap_eV": 1.23, "density_g_per_cm3": 5.7, "volume_Å3_per_atom": 16.26, "magnetic_order": "ferrimagnetic", "kind_of_order_is_decided_in_this_method": true, "net_moment_μB_per_formula_unit": 1.0, "band_gap_with_spin_orbit_eV": 0.89, "dimensions_of_bonding": 3, "is_polar": true, "nearest_neighbours_Å": {"Pu–O": 1.91, "Sr–O": 2.39, "K–O": 2.79}, "neighbours": {"K1": "12 O at 2.79 to 3.29 Å [KO₁₂ cuboctahedron]", "K2 and K3": "12 O at 2.82 to 3.43 Å [KO₁₂ cuboctahedron]", "Sr": "6 O at 2.39 to 2.48 Å [SrO₆ octahedron, angles 85 to 99°]", "Pu1": "6 O at 1.91 to 2.13 Å [PuO₆ octahedron, uneven bonds]", "Pu2": "6 O at 1.95 to 2.35 Å [PuO₆ octahedron, uneven bonds]", "O1, O3, O4 and O6": "1 Pu at 1.91 to 1.99 Å, 1 Sr at 2.39 to 2.48 Å and 4 K at 2.79 to 3.32 Å", "O2": "2 Pu at 1.97 and 2.35 Å (164° apart) and 4 K (1 at 2.82, 2 at 3.06 and 1 at 3.43 Å)", "O5": "2 Pu at 2.13 Å (169° apart) and 4 K at 2.94 to 3.24 Å"}, "shortest_distances_of_other_pairs_Å": {"K–Sr": 3.71, "K–Pu": 3.72}, "lowest_mixture_of_other_formulas": [{"formula": "K2PuO4", "space_group": "I4/mmm", "share_of_atoms": 0.544, "formation_energy_eV_per_atom": -2.456, "structure_is_from": "the Materials Project"}, {"formula": "Sr2PuO5", "space_group": "P2_1/c", "share_of_atoms": 0.267, "formation_energy_eV_per_atom": -3.068, "structure_is_by_analogy": true}, {"formula": "K2Pu2O7", "space_group": "P-1", "share_of_atoms": 0.122, "formation_energy_eV_per_atom": -2.598, "structure_is_by_analogy": true}, {"formula": "KO2", "space_group": "Immm", "share_of_atoms": 0.067, "formation_energy_eV_per_atom": -1.043, "structure_is_by_analogy": true}], "energy_above_that_mixture_meV_per_atom": 55}, "notes_on_the_results": {"notes": ["The crystal's relaxation began in space group P-3m1 with 15 atoms in the primitive cell, and didn't keep that symmetry.", "Through its 6 O, Sr shares corners with 6 Pu. Through its 6 O, each Pu shares corners with 3 Sr and 3 Pu (Pu–O–Pu 164 to 169°). That count leaves out K.", "Occupations of the f shells' natural orbitals, out of 1 for each spin, with U = 1 eV on Pu: Pu1, majority 0.99, 0.55, 0.49, 0.48, 0.24, 0.23, 0.22 and minority 0.40, 0.31, 0.30, 0.22, 0.21 × 2, 0.00; Pu2, majority 0.99, 0.98, 0.49, 0.47, 0.30, 0.24, 0.20 and minority 0.27, 0.26, 0.21, 0.16, 0.15, 0.10, 0.00. These 5f orbitals are found without spin–orbit coupling, which would mix them, so the real states are combinations of them.", "The electrons with a U may settle in several states, and this is the lowest that a search found in this cell. The orbitals with a U have less symmetry than the starting structure, and the atoms were free to follow.", "The band gap is indirect, from the zone-boundary point k = (1, 0, 0) to Γ. Both edges of the gap belong to the majority spin. The least direct gap within one spin lies at the zone-boundary point k = (1, 0, −0.5). Here k is in the reciprocal axes of the conventional cell."]}, "run_times": {"relaxation_and_ground_state": ["The learned potential PET-OMat, first guess at the structure, which DFT may not use (15 atoms): 8 s on 4 vCPUs (Intel Xeon).", "r²SCAN+U single point, 18 runs: from 27 s (15 atoms, 36 k-points, light settings) to 1.8 min (30 atoms, 16 k-points, spin-polarised, light settings) on 4 vCPUs (Intel Xeon), summing to 21 min.", "r²SCAN+U single point, 10 runs (spin-polarised): from 32 s (15 atoms, 36 k-points) to 1.7 min (15 atoms, 144 k-points) on 16 vCPUs (Intel Xeon), summing to 11 min.", "r²SCAN+U search for the lowest filling of the orbitals, 3 runs (15 atoms, spin-polarised, light settings): from 39 s (16 k-points) to 7.2 min (18 k-points) on 4 vCPUs (Intel Xeon), summing to 11 min.", "r²SCAN+U relaxation, 2 runs (15 atoms, spin-polarised): 4.0 min (84 k-points, 9 steps) and 16 min (100 k-points, 23 steps) on 16 vCPUs (Intel Xeon).", "r²SCAN+U single point with band energies, 4 runs (15 atoms, spin-polarised): from 31 s (36 k-points, bands at 17 k-points) to 1.7 min (144 k-points, bands at 91 k-points) on 16 vCPUs (Intel Xeon), summing to 4.3 min.", "r²SCAN+U+SOC single point with band energies, 2 runs (15 atoms, 36 k-points): 3.3 min (bands at 17 k-points) and 24 min (with a search for the band edges over many further k-points) on 16 vCPUs (Intel Xeon).", "Together these used 19 vCPU-hours."]}}